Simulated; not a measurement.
{"formula": "BiCoVO5", "space_group": "P-1", "property": "band gap and magnetic moments under pressure", "method": {"name": "r²SCAN+U (U = 2.3 eV on Co and 1 eV on V), from cells of slightly less and more volume with the shape and atoms relaxed, at 0 K", "program": "dft", "known_error": "In our tests of r²SCAN on nine mostly stiff crystals without moments, the gap's dE/d ln V was on average 1.0 eV from the measured one and its dE/dP 7 meV per GPa, though a soft crystal's error per GPa can be many times that, and those tests say nothing of a magnet's slopes."}, "notes": ["The slopes leave out spin–orbit coupling, which can change them.", "The remaining notes are on the crystal's structure and ground state.", "In our tests on oxides, the gap in r²SCAN with a U missed measured ones by 0.5 eV on average, and was about as often too wide as too narrow.", "r²SCAN+U can choose the wrong magnetic order, or give one to a crystal that really has none."], "values": {"gap_slope_with_pressure_meV_per_GPa": -43.0, "gap_slope_with_log_volume_eV": 2.53, "least_direct_gap_slope_with_log_volume_eV": 2.57, "log_moment_slope_with_log_volume": 0.01, "hydrostatic_bulk_modulus_GPa": 58.8}, "structure": {"cell": {"a": 5.251, "b": 6.881, "c": 6.949, "alpha": 110.25, "beta": 107.5, "gamma": 96.24}, "sites": [["Bi", "2i", 0.0974, 0.2612, 0.0336], ["Co", "2i", 0.3314, 0.8734, 0.7373], ["V", "2i", 0.3394, 0.3142, 0.6079], ["O", "2i", 0.0792, 0.2793, 0.3673], ["O", "2i", 0.2312, 0.1558, 0.7292], ["O", "2i", 0.2693, 0.0026, 0.0498], ["O", "2i", 0.3818, 0.7494, 0.4418], ["O", "2i", 0.4329, 0.5817, 0.7862]], "relaxed_in": "r²SCAN+U (U = 2.3 eV on Co and 1 eV on V)", "starting_structure": "a calculated one from the Open Quantum Materials Database"}, "ground_state": {"method": "r²SCAN+U", "program": "dft", "energy_above_hull_meV_per_atom": 0, "band_gap_eV": 2.67, "band_gap_with_spin_orbit_eV": 2.62, "magnetic_order": "antiferromagnetic"}, "notes_on_the_results": {"notes": ["With 2% less and more volume (steps of 0.02 in ln V), and the shape and atoms relaxed, in the same magnetic order, the pressure changes by +1.22 and −1.13 GPa, which is a bulk modulus of 58.8 GPa. Each 1% of volume changes a by 0.30%, b by 0.31% and c by 0.36%, and the angles too.", "The r²SCAN+U gap changes by −51 meV when squeezed and by +50 meV when stretched, so dE/d ln V is 2.53 eV and dE/dP is −43.0 meV per GPa.", "The least direct gap changes by −52 meV when squeezed and by +50 meV when stretched, so its dE/d ln V is 2.57 eV and its dE/dP is −43.7 meV per GPa.", "The integral of the spin density's size, which is 0.37 μB per atom, changes by −0.03% when squeezed and by +0.03% when stretched, so d ln m/d ln V is 0.01."]}, "run_times": {"this_property": ["r²SCAN+U relaxation in a fixed cell, 11 runs (32 atoms, 96 k-points, spin-polarised): from 96 s (3 steps) to 3.8 min (6 steps) on 16 vCPUs (AMD EPYC), summing to 32 min.", "r²SCAN+U single point with band energies, 3 runs (32 atoms, 96 k-points, spin-polarised): from 62 s (bands at 55 k-points) to 2.2 min (bands at 56 k-points) on 16 vCPUs (AMD EPYC), summing to 4.3 min.", "Together these used 9.7 vCPU-hours."]}}